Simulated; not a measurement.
{"formula": "CoMnO4", "space_group": "P-1", "property": "band gap", "method": {"name": "HSE06, without phonons or spin–orbit coupling", "program": "dft", "known_error": "In our tests on 44 magnetic insulators of 3d metals, HSE06 missed the measured gap, mostly an edge of absorption, by 0.7 eV on average, and was usually too wide."}, "notes": ["Whether the gap is direct is judged in the zone of the magnetic cell, which is twice as large as the crystal's primitive cell and folds its bands.", "HSE06 can hold up moments and open a false gap in a compound that is really a metal, as many with one d electron or a mixed valence are.", "The remaining notes are on the crystal's structure and ground state.", "r²SCAN+U can choose the wrong magnetic order, or give one to a crystal that really has none.", "With a U, an order of the d orbitals can distort a crystal far more than it really does."], "caution": "The crystal's structure or ground state is in some doubt; see the notes after the results.", "values": {"band_gap_eV": 1.49, "gap_type": "direct", "least_direct_gap_eV": 1.49, "sizes_of_the_largest_moments_within_atomic_spheres_μB": {"Mn": 2.54, "Co": 0.83, "O": 0.1}}, "structure": {"cell": {"a": 2.861, "b": 4.279, "c": 4.375, "alpha": 89.84, "beta": 89.17, "gamma": 89.18}, "sites": [["Co", "1a", 0, 0, 0], ["Mn", "1h", 0.5, 0.5, 0.5], ["O", "2i", 0.0005, 0.2922, 0.6867], ["O", "2i", 0.4928, 0.797, 0.8189]], "relaxed_in": "r²SCAN+U (U = 2.3 eV on Co and 1.7 eV on Mn)", "starting_structure": "a calculated one from the Materials Project"}, "ground_state": {"method": "r²SCAN+U", "program": "dft", "energy_above_hull_meV_per_atom": 96, "band_gap_eV": 0.49, "magnetic_order": "antiferromagnetic"}, "notes_on_the_results": {"notes": ["The remaining notes are on the crystal's structure and ground state.", "The crystal's relaxation began in space group Imma with 12 atoms in the primitive cell, and didn't keep that symmetry.", "The pattern of the opposed spins is in doubt, since the order that was lowest in rougher runs seems to lack a change of structure by which the ground state gained."]}, "run_times": {"this_property": ["HSE06 single point with band energies (12 atoms, 64 k-points, bands at 2 k-points, spin-polarised): 20 s on 16 vCPUs (Intel Xeon)."]}}